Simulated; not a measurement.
{"reaction": "SnBr4 → SnBr3 + Br", "what": "Loss of Br from tin tetrabromide as a radical, in the gas", "about": "Each species is calculated as one uncharged molecule in vacuum, in its lowest form found, whatever its form in a real solid, liquid or vapour. Molecules are chosen to fill series, and some have never been made.", "series": ["Loss of Br from MBr4 as a radical, in the gas", "Loss of X from SnX4 as a radical, in the gas", "Loss of Br from SnBrZ3 as a radical, in the gas", "Loss of Br from SnBrₙH₄₋ₙ as a radical, in the gas", "Loss of Br from SnBrₙ as a radical, in the gas"], "method": {"program": "Our DFT code, in Gaussian basis sets, with all electrons and scalar relativity (X2C).", "structures": "Shapes, conformers and spins were searched with the learned potential OrbMol-v2. The lowest few of each spin were then relaxed in PBE0-D3(BJ), which also gave the harmonic vibrations. That used x2c-TZVPPall on C and H, and the energies' basis on other atoms.", "energies": "Single points on those structures, each with a search for lower electronic states, in x2c-TZVPPall (quadruple zeta from K on) with added diffuse functions, and with no counterpoise correction. Open shells are unrestricted, and so is a singlet where that lowers it. Each species has the spin that is lowest in ωB97M-V, which is the main method. ωB97M(2) is a double hybrid.", "CCSD(T)": "On restricted Hartree–Fock orbitals, in x2c-TZVPPall, plus MP2's change on going to x2c-QZVPPall with added diffuse functions. Hf to Hg instead have cc-pwCVTZ-PP and cc-pwCVQZ-PP, with core potentials. The valence is correlated, with any shells just under it, and the rest is frozen. It isn't extrapolated to a complete basis.", "ωB97M-V in PySCF": "A repeat in a second code, PySCF, on the same structures, in def2-TZVPPD, which has core potentials beyond Kr and otherwise no relativity.", "thermal_terms": "An ideal gas at 1 bar, of rigid rotors with PBE0-D3(BJ)'s unscaled harmonic vibrations. The entropy of modes under about 100 cm⁻¹ is damped by Grimme's formula. Only one conformer counts, so entropies and free energies of floppy molecules are rough. All the methods share these terms, and the spin–orbit shift.", "charges_and_bond_orders": "Intrinsic charges and spin populations come from our DFT code's own form of intrinsic atomic orbitals, and bond orders are Wiberg–Mayer indices in similar orbitals.", "spin_orbit_coupling": "Its shift is that of self-consistent two-component PBE0, in a triple-zeta basis with spin–orbit core potentials on heavy atoms. A light degenerate radical has its first-order lowering instead, and a free F, Cl or Br atom has its hydride's shift plus that lowering (an atom's from our DFT code's built-in PBE atom)."}, "check_against_measurements": "On 36 measured main-group bond enthalpies (nearly all to H, halogens or alkyls, and none of them to Ga or In), ωB97M-V is off by a mean of 10 kJ/mol (3.1%), and passes the marks that were set beforehand. Its changes between like molecules are 18% off, and 40 of the 40 clear ones have the right sign. The other methods' mean errors are PBE0-D3(BJ) 4.7% on 39, r²SCAN-D4 5.4% on 39, ωB97M(2) 3.3%, CCSD(T) 3.3% on 38. Cases that the two ωB97M functionals were probably fitted to don't count for those.", "check_of_the_search": "Of 139 random reactions that were searched again, with 2.5 times the effort and other random starts, 0 of 263 species and 2 of 32 saddles came out over 4 kJ/mol lower. The largest fall in a barrier was 41 kJ/mol (13%). The reaction enthalpies moved by a mean of 0.1 kJ/mol (0.04%). That leaves out 1 whose repeat hadn't ended.", "products_less_reactants": {"enthalpy_at_298_K_kJ_per_mol": {"ωB97M-V": 279.6, "PBE0-D3(BJ)": 282.1, "r²SCAN-D4": 279.7, "ωB97M(2)": 294.0, "CCSD(T)": 289.8, "ωB97M-V in PySCF": 279.5}, "agreement": "The 6 values agree on its sign. They span 15 kJ/mol, or 5% of ωB97M-V's.", "its_parts_kJ_per_mol": {"ωB97M-V electronic energy": 297.2, "spin–orbit shift": -15.8, "PBE0-D3(BJ) zero-point energy": -2.9, "heating to 298 K": 1.1}, "PBE0-D3(BJ)_entropy_at_298_K_J_per_mol_K": 152, "ωB97M-V_Gibbs_energy_at_1_bar_kJ_per_mol": {"298 K": 234, "500 K": 202, "700 K": 170}, "D3(BJ)_dispersion's_part_of_PBE0's_value_kJ_per_mol": 8.7}, "the_broken_bond_in_PBE0-D3(BJ)": {"ligand": "Br", "distances_Å": {"Sn–Br": 2.445}, "bond_order": 0.88, "relaxed_force_constant_N_per_m": 203, "ligand's_intrinsic_charge_e": -0.26, "ligand's_Bader_charge_e": -0.44, "electronic_energy_to_part_the_unrelaxed_fragments_kJ_per_mol": 302, "their_relaxation_afterwards_kJ_per_mol": {"the rest": -4, "the ligand": 0}}, "ceilings_on_the_rate": {"method": "A rough ceiling, as no path was searched: the equilibrium constant, times the rate at which the two products would rejoin if every collision of hard spheres 5 Å across did so, and at most kT/h. A barrier to rejoining, a change of spin or the need to line up makes the real rate lower, perhaps by powers of ten. It's the forward rate alone, in the high-pressure limit, so a small molecule at a reactor's pressure can be far slower, and a surface far faster. The rates aren't checked against measurements, and an error of 10 kJ/mol changes one 8-fold at 300 °C. The methods share their entropies, whose error can be tenfold too, and isn't in the spread.", "200 °C": {"log10_of_the_rate_per_s": {"ωB97M-V": -13.1, "PBE0-D3(BJ)": -13.4, "r²SCAN-D4": -13.1, "ωB97M(2)": -14.7, "CCSD(T)": -14.3}, "spread_across_methods_in_powers_of_ten": 1.6, "in_ωB97M-V": {"set_by": "the products' parting", "ΔH_kJ_per_mol": 279, "log10_of_the_prefactor_of_exp(−ΔH/RT)_per_s": 17.7}}, "300 °C": {"log10_of_the_rate_per_s": {"ωB97M-V": -7.7, "PBE0-D3(BJ)": -8.0, "r²SCAN-D4": -7.7, "ωB97M(2)": -9.0, "CCSD(T)": -8.7}, "spread_across_methods_in_powers_of_ten": 1.3, "in_ωB97M-V": {"set_by": "the products' parting", "ΔH_kJ_per_mol": 279, "log10_of_the_prefactor_of_exp(−ΔH/RT)_per_s": 17.7}}, "400 °C": {"log10_of_the_rate_per_s": {"ωB97M-V": -4.0, "PBE0-D3(BJ)": -4.1, "r²SCAN-D4": -4.0, "ωB97M(2)": -5.1, "CCSD(T)": -4.7}, "spread_across_methods_in_powers_of_ten": 1.1, "in_ωB97M-V": {"set_by": "the products' parting", "ΔH_kJ_per_mol": 278, "log10_of_the_prefactor_of_exp(−ΔH/RT)_per_s": 17.6}}}, "species": [{"species": "SnBr4", "name": "tin tetrabromide", "formula": "Br4Sn", "spin": "singlet", "starts_relaxed": {"by the learned potential": 16, "by DFT, until clearly higher": 3}, "in_PBE0-D3(BJ)": {"bonds_to_the_centre": [{"ligand": "Br", "count": 4, "distances_Å": {"Sn–Br": 2.445}, "bond_order": 0.88, "relaxed_force_constant_N_per_m": 203, "ligand's_intrinsic_charge_e": -0.26}], "angles_degrees": {"Br–Sn–Br": [109, 110]}, "centre's_charge_e": {"intrinsic": 1.03, "Bader": 1.76}, "dipole_moment_D": 0.01, "highest_filled_level_eV": -8.89, "orbital_gap_eV": 5.48, "zero_point_energy_kJ_per_mol": 8.6, "entropy_at_298_K_J_per_mol_K": 400, "strongest_harmonic_infrared_bands_[cm⁻¹,km/mol]": [[281, 125]], "atoms_Å": "Sn 0.000 0.000 0.000; Br -1.620 -1.107 -1.460; Br 2.194 -0.003 -1.079; Br -0.708 2.305 0.408; Br 0.134 -1.192 2.130"}}, {"species": "SnBr3", "name": "tin tribromide", "formula": "Br3Sn", "spin": "doublet", "⟨S²⟩_in_ωB97M-V": 0.757, "starts_relaxed": {"by the learned potential": 16, "by DFT, until clearly higher": 3}, "in_PBE0-D3(BJ)": {"bonds_to_the_centre": [{"ligand": "Br", "count": 3, "distances_Å": {"Sn–Br": 2.489}, "bond_order": 0.93, "relaxed_force_constant_N_per_m": 167, "ligand's_intrinsic_charge_e": -0.26}], "angles_degrees": {"Br–Sn–Br": [108]}, "centre's_charge_e": {"intrinsic": 0.79, "Bader": 1.36}, "centre's_intrinsic_spin_population": 0.52, "dipole_moment_D": 1.57, "highest_filled_level_eV": -7.34, "orbital_gap_eV": 2.39, "zero_point_energy_kJ_per_mol": 5.6, "entropy_at_298_K_J_per_mol_K": 377, "strongest_harmonic_infrared_bands_[cm⁻¹,km/mol]": [[221, 5], [257, 87]], "atoms_Å": "Sn 0.000 0.000 0.000; Br 2.056 1.222 0.685; Br -1.175 1.348 -1.731; Br 0.678 -2.167 -1.019"}}, {"species": "Br", "name": "bromine atom", "formula": "Br", "smiles": "[Br]", "spin": "doublet", "⟨S²⟩_in_ωB97M-V": 0.752}], "run_times": ["search over shapes, conformers and spins, with the learned potential OrbMol-v2, 2 runs (4 to 5 atoms): 12 to 14 s each on 4 vCPUs (AMD EPYC).", "PBE0-D3(BJ) relaxations and vibrations, in our DFT code (5 atoms): 225 s on 8 vCPUs (AMD EPYC).", "single points in four functionals, with PBE0's charges and bond orders, in our DFT code (5 atoms): 47 s on 8 vCPUs (AMD EPYC).", "PBE0-D3(BJ) relaxations and vibrations, in our DFT code, 2 runs (1 to 4 atoms): 7 to 665 s each on 4 vCPUs (AMD EPYC, Intel Xeon).", "single points in four functionals, with PBE0's charges and bond orders, in our DFT code, 2 runs (1 to 4 atoms): 12 to 95 s each on 4 vCPUs (AMD EPYC, Intel Xeon).", "PBE0 single points without and with spin–orbit coupling, in our DFT code, 3 runs (2 to 5 atoms): 3 to 65 s each on 4 vCPUs (AMD EPYC).", "CCSD(T) in a triple-zeta basis, and MP2 in a quadruple-zeta one, in our DFT code, 2 runs (4 to 5 atoms): 59 to 105 s each on 16 vCPUs (AMD EPYC).", "CCSD(T) in a triple-zeta basis, and MP2 in a quadruple-zeta one, in our DFT code (1 atoms): 4 s on 4 vCPUs (AMD EPYC).", "PBE0-D3(BJ) single points of the two unrelaxed fragments, in our DFT code (4 atoms): 14 s on 4 vCPUs (AMD EPYC)."]}